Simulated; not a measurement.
{"molecule": "MgI2", "what": "The cross section and rate for the ionisation of magnesium diiodide by electrons, with its polarisability, in the gas", "formula": "I2Mg", "about": "Each species is calculated as one molecule in vacuum, in its lowest form found. Molecules are chosen to fill series, and some have never been made.", "series": ["The ions of MI2, in the gas", "The ions of MgIX, in the gas", "The ions of MgX2, in the gas", "The ions of MgCl₂₋ₙIₙ, in the gas", "The ions of MgI₂₋ₙ(NH2)ₙ, in the gas", "The ions of MgI₂₋ₙ(OH)ₙ, in the gas"], "method": {"structure": "The lowest form found of the neutral, a singlet, from starts that the learned potential OrbMol-v2 proposed. It was relaxed in ωB97X-D3(BJ), in PySCF.", "cross_section": "The binary-encounter-Bethe (BEB) model of Kim and Rudd (Phys. Rev. A 50, 3954), a formula with no fitted constant, on the binding and kinetic energies of Hartree–Fock orbitals from PySCF 2.15.1. Those are in def2-TZVP. The level with the largest share (93%) of the orbital that ωB97X-D3(BJ)'s ion lacks is moved to ωB97M-V's vertical ionisation energy, as is any that lies above that, and the others keep Hartree–Fock's energies, which are often too deep. The rates depend strongly on those levels, so they're rougher than the peak. It's the total over all the ions that a collision gives, but leaves out excitation followed by autoionisation. Orbitals of like energies are listed together. Atoms beyond Ne have that basis uncontracted, and SBKJC core potentials, after Huo and Kim (Chem. Phys. Lett. 319, 576). Ionisation from those cores is left out.", "on_G₀W₀'s_levels": "The same sum, on ωB97X-D3(BJ)'s orbitals in that basis, with their binding energies from PySCF's G₀W₀ (density-fitted, by analytic continuation), and with no level moved. Each estimates a band of the photoelectron spectrum, without spin–orbit coupling, though beyond about 20 eV a real band often breaks up into satellites. Levels that DFT puts deeper than 40 eV only keep DFT's energies, and are marked so. A level's make-up is Löwdin's, in the free atoms' orbitals.", "dipole_and_polarisability": "ωB97M-V without its VV10 term, in PySCF, with all electrons in x2c-TZVPPall and diffuse functions. The polarisability is the electronic part alone, from the dipole in small static fields."}, "checks_against_measurements": ["On 13 measured peak cross sections of main-group molecules (etchants, CO2 and halides of Si, Ga, Ge and Sn), BEB on Hartree–Fock's levels is off by a mean of 1.54 Å² (20.6%), and it misses the limits that were set beforehand (20% in values, 50% in their differences, and 85% of those with the right sign). Its mean signed error is -9.8%, and its largest is 3.71 Å². Its differences between related molecules are 38% off, and 10 of the 11 that are clearly not zero have the right sign. On those 13, BEB on G₀W₀'s levels is off by 22.7%, and misses the limits too. On 7 more (alcohols, oxides of nitrogen and C2H2), which are too few to judge, the two are off by 12.5% and 20.6%, or 16.1% and 19.5% with a rough value for SiMe4.", "The rates, and the cross sections away from the peak, aren't checked.", "On 240 measured photoelectron bands up to 20 eV, of 50 small closed-shell molecules with no metal (matched in order), G₀W₀ is off by a mean of 0.24 eV (1.6%) and at most 1.0 eV, which passes the limit of 3% that was set beforehand. On 58 measured first bands of closed shells, many with heavy atoms, G₀W₀ is off by a mean of 0.15 eV (1.3%) and at most 0.5 eV, which passes the limit of 3% that was set beforehand. Radicals' aren't checked.", "On 16 measured polarisabilities (of hydrides, halides, three metallocenes and OsO4), ωB97M-V is off by a mean of 0.31 Å³ (3.6%), which passes the limit of 6% that was set beforehand, as do its trends. It had no case like this one, so this counts as unchecked."], "vertical_ionisation_energy_eV": {"ωB97M-V": 9.72, "PBE0-D3(BJ)": 9.28, "r²SCAN-D4": 9.12, "B2GP-PLYP-D3(BJ)": 9.63, "CCSD(T)": 9.73}, "Hartree–Fock_orbitals_[binding_eV,kinetic_eV,electrons]": [[10.2, 12.5, 4, "moved to the ionisation energy"], [10.4, 11.9, 4], [11.1, 12.9, 2], [12.2, 11.0, 2], [23.9, 9.9, 4]], "BEB_cross_section_Å²": {"10 eV": 0.124, "12 eV": 1.79, "15 eV": 4.86, "20 eV": 8.5, "30 eV": 12.1, "50 eV": 13.7, "70 eV": 13.2, "100 eV": 11.8, "200 eV": 8.36, "500 eV": 4.5, "1000 eV": 2.63}, "its_peak": {"eV": 50, "Å²": 13.7}, "BEB_rate_coefficient_for_Maxwellian_electrons_m³_per_s": {"kT = 2 eV": {"value": 8.2e-16, "with_the_methods'_highest_and_lowest_ionisation_energies": [8.2e-16, 1e-15]}, "kT = 3 eV": {"value": 5.9e-15, "with_the_methods'_highest_and_lowest_ionisation_energies": [5.9e-15, 6.9e-15]}, "kT = 5 eV": {"value": 3.2e-14, "with_the_methods'_highest_and_lowest_ionisation_energies": [3.2e-14, 3.5e-14]}, "kT = 10 eV": {"value": 1.3e-13, "with_the_methods'_highest_and_lowest_ionisation_energies": [1.3e-13, 1.4e-13]}}, "on_G₀W₀'s_levels": {"G₀W₀_levels_[binding_eV,kinetic_eV,electrons,make-up]": [[10.1, 12.4, 8, "98% I 5p"], [10.9, 13.1, 2, "97% I 5p"], [11.8, 11.0, 2, "78% I 5p"], [20.8, 10.2, 4, "94% I 5s"]], "BEB_cross_section_Å²": {"12 eV": 1.79, "15 eV": 4.91, "20 eV": 8.57, "30 eV": 12.4, "50 eV": 14.1, "70 eV": 13.5, "100 eV": 12.1, "200 eV": 8.59, "500 eV": 4.61, "1000 eV": 2.7}, "its_peak": {"eV": 50, "Å²": 14.1}, "BEB_rate_coefficient_for_Maxwellian_electrons_m³_per_s": {"kT = 2 eV": 8.1e-16, "kT = 3 eV": 5.9e-15, "kT = 5 eV": 3.2e-14, "kT = 10 eV": 1.3e-13}, "agreement": "Its first level, at 10.01 eV, is within 1% of ωB97M-V's vertical ionisation energy without its spin–orbit shift. Its peak is 3% above that on Hartree–Fock's levels, and its rate at kT = 3 eV is within 1% of theirs."}, "in_ωB97M-V": {"dipole_moment_D": 0.0, "mean_polarisability_Å³": 14.3}, "atoms_in_ωB97X-D3(BJ)_Å": "Mg 0.000 0.000 0.000; I 2.341 -0.212 0.860; I -2.341 0.212 -0.859", "run_times": ["ωB97X-D3(BJ) relaxations of a neutral species, with its vibrations, and its single points in four functionals and with spin–orbit coupling, and its ions at that structure, its Hartree–Fock orbitals and its dipole in small fields, in PySCF (3 atoms): 264 s on 4 vCPUs (AMD EPYC).", "ωB97X-D3(BJ) single points of a neutral and its cation, with the neutral's Hartree–Fock orbitals and G0W0 levels, in PySCF (3 atoms): 26 s on 4 vCPUs (AMD EPYC)."]}